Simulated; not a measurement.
{"material": "amorphous Ga₈₇Mg₁₃ oxide", "family": "amorphous oxide semiconductors", "design": {"base": "Ga", "second": "Mg", "second_percent": 13, "third": null, "third_percent": 0, "fourth": null, "fourth_percent": 0}, "nominal_atomic_percent": {"Ga": 35.73, "Mg": 5.34, "O": 58.93}, "method": "One cell of this glass, which learned potentials quenched from the melt and DFT then relaxed. One cell's values scatter about the glass's. Springs kept the hot anions from pairing. So fast a quench leaves more disorder than a real glass has, and the composition may really crystallise or unmix. VASP then calculated the cells in r²SCAN+rVV10 at one k-point, without spin. A cell counts as relaxed if no force is over 0.15 eV/Å. A learned potential proposes how the ions follow a strain or a field, and directions in which it slides are pinned. That can leave one cell's modulus a fifth too high. The moduli are Voigt's averages, an upper bound. Neighbours are counted within 1.32 times the cation's usual distance to its three nearest anions, and their means are over the cations. The mean bond length averages each kind of bond's median. The formation energy is from the elements' crystals and molecules, whose runs had their own cutoff and k-meshes, with no correction. The electrons' responses are plain r²SCAN's. The spectrum is of independent electrons on a finer mesh, with the empty bands raised by HSE06's shift. Tauc's line is fitted where α is 30,000 to 200,000 per cm, and no gap is given where it ends well below the cells' lowest transitions. The index is at 633 nm, from ε∞ in a finite field, with that spectrum's dispersion.", "check_against_measurements": {"summary": "Against measurements on dense films and bulk glasses of oxides and oxynitrides, this method's mean error, and its root-mean-square error in a change, were: density 1% low and 5% (45 cases); Young's modulus 18% low and 21% (29 cases); index 1% high and 3% (34 cases); dielectric constant κ 3% low and 37% (76 cases); Tauc gap 13% low and 23% (31 cases, and 1 with no value). Over amorphous materials of all sorts, they were 1% high and 2% for 50 bond lengths, and 1% high and 13% for 53 coordination numbers. No formation energy or thermal conductivity was compared.", "properties": {"density": {"bar": "met", "least_change_taken_as_resolved": "12%"}, "Young's modulus": {"bar": "missed, with an error in a change of 21% (23% among films), against a bar of 11% and 64% for predicting no change", "least_change_taken_as_resolved": "26%"}, "refractive index": {"bar": "missed, with an error in a change of 4.1% among films, against a bar of 3.5% and 19% for predicting no change", "least_change_taken_as_resolved": "7%"}, "dielectric constant κ": {"bar": "missed, with an error in a change of 37% (45% among films), against a bar of 15% and 90% for predicting no change", "least_change_taken_as_resolved": "57%"}, "mean bond length": {"bar": "missed, with an error in a change of 2.7% among films, against a bar of 2% and 22% for predicting no change", "least_change_taken_as_resolved": "4%"}, "mean coordination number": {"bar": "missed, with an error in a change of 13% (15% among films), against a bar of 10% and 69% for predicting no change", "least_change_taken_as_resolved": "17%"}}}, "atoms_in_the_cell": {"Ga": 36, "Mg": 5, "O": 59}, "density_g_per_cm3": 4.931, "youngs_modulus_gpa": 111.566, "mean_coordination": 4.463, "mean_bond_length_angstrom": 1.906, "formation_energy_ev_per_atom": -2.102, "static_dielectric_constant": 10.645, "refractive_index": 1.854, "bulk_modulus_gpa": 86.551, "shear_modulus_gpa": 43.406, "electronic_dielectric_constant": 3.341, "hse06_gap_between_levels_at_gamma_ev": 3.641, "failures": [], "structure_from_the_learned_potential": {"cubic_cell_side_angstrom": 10.666, "positions_angstrom": {"Ga": [[8.402, 4.86, 5.92], [0.136, 3.068, 2.076], [5.397, 3.543, 5.174], [8.873, 2.277, 7.768], [3.269, 3.885, 7.004], [1.889, 0.988, 3.723], [2.869, 8.608, 10.392], [7.306, 10.43, 8.461], [8.409, 5.424, 1.787], [9.026, 8.198, 3.42], [6.013, 6.324, 6.893], [4.167, 3.937, 10.184], [3.497, 0.84, 6.173], [2.097, 6.148, 8.948], [9.561, 0.944, 10.188], [9.88, 6.077, 10.079], [5.259, 0.312, 3.62], [7.324, 4.654, 9.111], [1.138, 3.186, 9.541], [8.039, 0.111, 5.265], [5.314, 5.474, 2.287], [3.811, 7.034, 4.699], [7.587, 2.998, 3.258], [5.594, 9.237, 6.409], [0.258, 3.04, 5.222], [0.894, 8.761, 4.849], [1.018, 5.91, 5.86], [6.397, 1.95, 10.324], [3.08, 9.048, 2.609], [8.274, 0.389, 2.063], [5.299, 6.861, 10.043], [2.54, 4.169, 3.706], [4.425, 2.792, 2.132], [1.618, 0.561, 0.644], [0.575, 0.466, 6.908], [10.353, 9.014, 9.202]], "Mg": [[9.022, 8.1, 6.819], [5.164, 10.348, 0.414], [0.972, 6.596, 2.187], [6.436, 8.01, 2.405], [3.802, 0.619, 8.781]], "O": [[10.281, 9.749, 7.519], [4.696, 8.562, 10.087], [4.843, 7.557, 6.171], [1.097, 10.574, 5.167], [8.64, 10.039, 9.669], [5.896, 3.608, 9.545], [6.261, 10.124, 4.898], [6.774, 4.305, 2.156], [3.102, 10.492, 10.455], [8.463, 4.952, 10.471], [7.801, 0.892, 6.973], [7.263, 3.712, 4.991], [4.423, 2.451, 6.363], [2.76, 8.538, 4.345], [0.364, 2.092, 3.667], [7.987, 9.289, 2.326], [1.27, 2.41, 0.582], [4.448, 4.359, 3.79], [9.675, 1.322, 1.326], [10.507, 2.063, 8.888], [2.328, 5.939, 4.528], [4.847, 9.7, 2.306], [0.768, 5.019, 9.67], [4.971, 6.996, 3.314], [0.389, 10.321, 10.312], [9.971, 6.447, 1.184], [7.729, 6.496, 6.21], [1.882, 10.479, 2.303], [1.638, 7.897, 9.257], [2.932, 3.256, 8.867], [2.14, 5.426, 7.26], [10.218, 4.734, 5.507], [8.971, 9.199, 5.052], [6.113, 6.632, 0.973], [5.674, 2.108, 3.415], [4.93, 4.859, 6.499], [6.745, 0.868, 1.154], [3.59, 0.445, 4.423], [2.065, 3.428, 5.484], [8.3, 4.05, 7.621], [4.54, 2.09, 0.405], [2.213, 1.049, 7.487], [7.957, 6.732, 3.092], [8.18, 1.237, 3.76], [0.175, 8.037, 3.319], [7.089, 8.928, 7.41], [9.625, 7.363, 8.819], [6.423, 6.25, 8.691], [1.16, 4.621, 2.547], [9.166, 3.825, 2.561], [4.33, 10.24, 7.177], [2.493, 7.827, 1.376], [2.809, 2.44, 2.908], [0.302, 7.535, 6.105], [4.062, 4.472, 1.299], [8.084, 2.001, 9.491], [3.798, 5.781, 9.608], [5.772, 0.471, 9.295], [10.113, 1.897, 6.356]]}}, "structure_relaxed_by_dft": {"cubic_cell_side_angstrom": 10.638, "positions_angstrom": {"Ga": [[8.384, 4.864, 5.873], [0.119, 3.052, 2.046], [5.388, 3.509, 5.16], [8.827, 2.281, 7.737], [3.271, 3.868, 6.979], [1.894, 0.981, 3.718], [2.866, 8.587, 10.373], [7.281, 10.386, 8.45], [8.362, 5.415, 1.773], [9.009, 8.154, 3.408], [6.008, 6.31, 6.877], [4.147, 3.936, 10.157], [3.467, 0.816, 6.153], [2.09, 6.143, 8.913], [9.541, 0.938, 10.152], [9.853, 6.059, 10.058], [5.277, 0.307, 3.604], [7.313, 4.64, 9.084], [1.141, 3.17, 9.49], [8.049, 0.112, 5.263], [5.293, 5.475, 2.293], [3.786, 7.009, 4.706], [7.566, 2.982, 3.243], [5.586, 9.208, 6.385], [0.246, 3.027, 5.176], [0.864, 8.763, 4.866], [1.005, 5.901, 5.833], [6.377, 1.958, 10.307], [3.082, 9.005, 2.629], [8.264, 0.379, 2.057], [5.305, 6.851, 10.022], [2.528, 4.155, 3.681], [4.433, 2.801, 2.129], [1.628, 0.566, 0.651], [0.553, 0.503, 6.939], [10.326, 8.979, 9.19]], "Mg": [[8.998, 8.079, 6.811], [5.15, 10.327, 0.416], [0.974, 6.58, 2.18], [6.41, 8.004, 2.407], [3.804, 0.608, 8.755]], "O": [[10.226, 9.739, 7.512], [4.699, 8.553, 10.06], [4.818, 7.532, 6.171], [1.114, 10.579, 5.191], [8.603, 9.998, 9.676], [5.872, 3.607, 9.505], [6.278, 10.07, 4.873], [6.731, 4.272, 2.127], [3.11, 10.471, 10.432], [8.453, 4.908, 10.458], [7.755, 0.891, 6.963], [7.252, 3.697, 4.976], [4.415, 2.42, 6.35], [2.737, 8.519, 4.372], [0.356, 2.068, 3.63], [7.974, 9.248, 2.308], [1.271, 2.411, 0.561], [4.437, 4.366, 3.791], [9.652, 1.343, 1.316], [10.492, 2.027, 8.823], [2.303, 5.919, 4.494], [4.846, 9.666, 2.294], [0.758, 5.003, 9.629], [4.928, 7.01, 3.296], [0.393, 10.29, 10.298], [9.932, 6.466, 1.189], [7.716, 6.504, 6.175], [1.874, 10.435, 2.304], [1.618, 7.893, 9.232], [2.929, 3.26, 8.834], [2.14, 5.416, 7.225], [10.192, 4.73, 5.454], [9.0, 9.179, 5.037], [6.133, 6.618, 0.978], [5.67, 2.116, 3.436], [4.929, 4.837, 6.491], [6.717, 0.874, 1.175], [3.602, 0.424, 4.399], [2.058, 3.391, 5.464], [8.292, 4.064, 7.588], [4.521, 2.091, 0.401], [2.211, 1.054, 7.502], [7.912, 6.694, 3.112], [8.17, 1.226, 3.753], [0.189, 8.006, 3.321], [7.084, 8.887, 7.389], [9.574, 7.335, 8.789], [6.431, 6.246, 8.673], [1.145, 4.605, 2.517], [9.135, 3.825, 2.56], [4.315, 10.197, 7.165], [2.491, 7.79, 1.38], [2.812, 2.427, 2.893], [0.291, 7.522, 6.122], [4.03, 4.483, 1.299], [8.07, 2.019, 9.478], [3.79, 5.786, 9.584], [5.757, 0.472, 9.278], [10.047, 1.895, 6.309]]}}, "run_times": ["melt and quench on the learned potential PET-MAD-S 1.6 (with VASP's single points, to correct its pressure), 6 runs (100 to 102 atoms): 1,604 to 2,469 s each on 16 vCPUs (AMD EPYC, Intel Xeon).", "r²SCAN+rVV10 relaxation in VASP, 6 runs (100 to 102 atoms): 449 to 2,394 s each on 16 vCPUs (AMD EPYC, Intel Xeon).", "r²SCAN response to a field in VASP, 4 runs (100 to 102 atoms): 1,132 to 2,991 s each on 16 vCPUs (AMD EPYC, Intel Xeon).", "r²SCAN+rVV10 force constants in VASP, 4 runs (100 to 102 atoms): 754 to 2,404 s each on 16 vCPUs (AMD EPYC, Intel Xeon).", "r²SCAN+rVV10 elastic constants in VASP, 6 runs (100 to 102 atoms): 1,659 to 3,484 s each on 16 vCPUs (AMD EPYC, Intel Xeon).", "HSE06 levels in VASP, 4 runs (100 to 102 atoms): 273 to 695 s each on 16 vCPUs (AMD EPYC, Intel Xeon).", "r²SCAN optical spectrum in VASP, 4 runs (100 to 102 atoms): 1,388 to 3,761 s each on 16 vCPUs (AMD EPYC, Intel Xeon)."]}